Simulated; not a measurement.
{"formula": "Co2Al5", "space_group": "P6_3/mmc", "property": "sound speeds, the Debye temperature, and rough estimates of the thermal conductivity", "method": {"name": "Christoffel's equation for sound, starting from the crystal as relaxed in LAK", "program": "VASP 6.6.1", "run_in": "LAK", "by_quantity": ["Debye temperature, longitudinal speed of sound, transverse speed of sound: LAK, from the elastic constants"], "in_general": "The elastic constants, from strained cells in the ground state's own method, give the speeds and the Debye temperature. Cahill's model gives the conductivity of a glass, and Slack's formula a rough one for the crystal, with no scattering calculated and the anharmonicity guessed from Poisson's ratio. In our test on 51 measured crystals, with r²SCAN's elastic constants, Slack's was typically off by a factor of 2.6, either way. The ground state's own program gives the stresses. Our own scripts fit the elastic constants to them, and apply the published formulas."}, "structure": {"cell": {"a": 7.651, "c": 7.57}, "sites": [["Co", "2c", "1/3", "2/3", 0.25], ["Co", "6h", 0.8742, 0.7484, 0.25], ["Al", "2a", 0, 0, 0], ["Al", "6h", 0.5317, 0.0634, 0.25], ["Al", "12k", 0.194, 0.388, 0.0602]], "relaxed_in": "LAK", "starting_structure": "a measured one from the Crystallography Open Database"}, "values": {"longitudinal_sound_speed_of_a_polycrystal_in_km/s": 7.64, "shear_sound_speed_of_a_polycrystal_in_km/s": 4.57, "Debye_mean_of_the_sound_speeds_in_km/s": 5.04, "highest_sound_speed_in_any_direction_in_km/s": 7.97, "lowest_sound_speed_in_any_direction_in_km/s": 4.2, "acoustic_impedance_of_a_polycrystal_in_MRayl": 33.4, "Debye_temperature_from_the_elastic_constants_in_K": 628, "least_lattice_thermal_conductivity_at_300_K_by_Cahill's_model_in_W/(m_K)": 1.28, "lattice_thermal_conductivity_at_300_K_by_Slack's_formula_in_W/(m_K)": null}, "notes_on_the_results": {"notes": ["Sound, from the elastic constants by VASP's LAK: in a polycrystal 7.64 km/s lengthwise and 4.57 in shear, from a bulk modulus of 134 GPa, a shear modulus of 91.2 GPa and a density of 4.37 g/cm³. Its acoustic impedance is 33.4 MRayl.", "The three waves' speeds in km/s are 7.41, 4.84 and 4.20 along a; 7.97, 4.84 and 4.84 along c. Over all directions they range from 4.20 to 7.97.", "Debye temperature: 628 K, from a mean speed of 5.04 km/s, which is over the single crystal's directions and weights the slowest waves most.", "Cahill's model gives 1.28 W/(m K) at 300 K for the conductivity that its lattice would have as a glass, which is roughly the least that it could have.", "In LAK it is a metal, whose electrons carry and scatter heat, so Slack's estimate is left out."]}, "run_times": {"this_calculation": ["The learned potential PET-OMat, finite-difference Hessian to precondition DFT's relaxation, 4 runs (28 atoms): 14 to 16 s each on 4 vCPUs (Intel Xeon), summing to 59 s.", "VASP, LAK relaxation in a fixed cell for the elastic constants, 2 runs (28 atoms, 8×8×8 k-mesh): 31 min (3 steps) and 75 min (6 steps) on 16 vCPUs (Intel Xeon).", "VASP, LAK relaxation in a fixed cell for the elastic constants, 2 runs (28 atoms, 8×8×8 k-mesh): 2.9 h (13 steps) and 5.9 h (17 steps) on 32 vCPUs.", "Together these used 311 vCPU-hours."]}}